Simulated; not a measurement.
{"formula": "Ga2SnSe4", "space_group": "Cccm", "property": "Mössbauer parameters", "of": {"nucleus": "119Sn"}, "method": {"name": "r²SCAN+rVV10", "program": "dft", "known_error": "In our tests its isomer shifts missed 27 measured ones by 0.12 mm/s on average, and its splittings were typically a quarter off, and too large for tin(II)."}, "notes": ["The parameters are for atoms at rest. Velocities are for the γ ray of 23.87 keV. The splitting has the sign of eQVzz, for the excited level's tabulated quadrupole moment Q of −132 mb (Stone, IAEA, INDC(NDS)-0833, 2021).", "The isomer shift is against CaSnO₃ or SnO₂, from the density at the nucleus by a straight line that is fitted to the measured shifts of 27 sites. How well it ranks similar crystals hasn't been tested.", "Spin–orbit coupling is left out, which can move the gradients at and beside Sn. In our tests it moved some heavy elements' by next to nothing, and Bi's in Bi₂Se₃ by over half.", "Where the asymmetry is near 1, the signs and Vzz's axis say little.", "The remaining notes are on the crystal's structure and ground state.", "The gap in r²SCAN+rVV10 is typically 20 to 30% too narrow, by our tests."], "values": {"sites": {"Sn": {"isomer_shift_mm_per_s": 3.98, "quadrupole_splitting_mm_per_s": -0.3, "Vzz_1e21_V_per_m2": 3.19, "asymmetry": 0.9, "Vzz_axis": "along a"}}}, "structure": {"cell": {"a": 6.26, "b": 10.628, "c": 10.673}, "sites": [["Ga", "8l", 0.0017, 0.2622, 0], ["Sn", "4a", 0, 0, 0.25], ["Se", "8k", 0.25, 0.25, 0.1736], ["Se", "8l", 0.2325, 0.9227, 0]], "relaxed_in": "r²SCAN+rVV10", "starting_structure": "a calculated one from the Alexandria database"}, "ground_state": {"method": "r²SCAN+rVV10", "program": "dft", "energy_above_hull_meV_per_atom": 38, "magnetic_order": "none"}, "notes_on_the_results": {"notes": ["By Löwdin's projections, Sn's valence shell holds 1.94 s and 1.53 p electrons, of which the p orbital along the axis of Vzz holds 0.49 electrons, and the two across it 0.52 each on average. These counts move charge from anions to cations, so they compare only between sites with like neighbours, and to about 0.03 electron. In our tests an imbalance of under 0.2 electron followed the gradient poorly. In a few test crystals an s electron was worth about +3.6 mm/s of shift, and a p electron −0.4."]}, "run_times": {"this_property": ["r²SCAN+rVV10 single point with electric field gradients (14 atoms, 108 k-points): 29 s on 4 vCPUs (AMD EPYC).", "r²SCAN+rVV10 single point (14 atoms, 108 k-points): 42 s on 4 vCPUs (AMD EPYC).", "Together these used 4.7 vCPU-minutes."]}}